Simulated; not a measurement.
{"formula": "BaCa2GeBr8", "space_group": "P2/m", "property": "refractive index and optical absorption", "method": {"name": "r²SCAN+rVV10 by independent particles, moved to HSE06's gap, without excitons, local fields, phonons or spin–orbit coupling", "program": "dft", "known_error": "In our tests on 54 crystals with direct gaps over 1.2 eV, it missed the refractive index measured below the gap by 3% on average, while Abbe numbers were about a quarter too high, and absorption near the edge was often only half the measured."}, "notes": ["The onsets share the error of HSE06's gap. In our tests on 31 oxides and halides of Zn, Cd, Ga, In, Ge, Sn or Sb, HSE06's gap was nearly always narrower than the measured one, by 0.55 eV on average.", "Coordinates of k are in the reciprocal axes of the conventional cell.", "The remaining notes are on the crystal's structure and ground state.", "The gap of a halide in r²SCAN+rVV10 is typically 25 to 35% too narrow, by our tests."], "values": {"refractive_index_at_long_wavelengths": 1.92, "electronic_permittivity": 3.69, "refractive_index_at_589_nm": 1.99, "refractive_index_at_589_nm_by_polarisation": {"nearly perpendicular to the ab plane": 1.98, "at 6° from a": 1.99, "along b": 1.99}, "birefringence_at_long_wavelengths": 0.019, "birefringence_at_589_nm": 0.014, "abbe_number": 19, "onset_of_direct_absorption_at_1_per_μm_eV": 3.99, "onset_above_band_gap_eV": 0.01, "onset_of_direct_absorption_at_10_per_μm_eV": 4.31, "direct_absorption_at_589_nm_per_μm": 0, "efficiency_of_an_ideal_solar_cell_0.5_μm_thick_by_direct_absorption_percent": 0.0}, "structure": {"cell": {"a": 6.633, "b": 8.833, "c": 6.915, "beta": 90.48}, "sites": [["Ba", "1a", 0, 0, 0], ["Ca", "2l", 0.5, 0.261, 0.5], ["Ge", "1b", 0, 0.5, 0], ["Br", "2m", 0.2649, 0, 0.6229], ["Br", "2n", 0.248, 0.5, 0.6604], ["Br", "4o", 0.2549, 0.2787, 0.1541]], "relaxed_in": "r²SCAN+rVV10", "starting_structure": "a calculated one from the Alexandria database"}, "ground_state": {"method": "r²SCAN+rVV10", "program": "dft", "energy_above_hull_meV_per_atom": 66, "magnetic_order": "none"}, "notes_on_the_results": {"notes": ["Every transition is moved up by 0.59 eV, which makes the least direct gap 3.99 eV, as in HSE06. That is also its band gap.", "The transition across r²SCAN+rVV10's least direct gap, at the zone-boundary point k = (0.5, 0.5, 0), is allowed: its Kane energy 2|p|²/m is 1.86 eV, as a mean over polarisations.", "Some polarisation reaches 1 per μm at 3.99 eV, and at 4.44 eV all of them do, a spread of 0.45 eV. The first polarisation lies at 21° from c and the last along b, 90° apart.", "Up to 11 eV, the mean ε₂, smoothed by 0.1 eV, has peaks of 4.2 at 5.0 eV, 4.8 at 6.4 eV, 4.2 at 7.2 eV and 4.1 at 8.8 eV."]}, "run_times": {"this_property": ["HSE06 single point with band energies (12 atoms, 16 k-points, bands at 6 k-points): 22 s on 16 vCPUs (Intel Xeon).", "r²SCAN+rVV10 single point with independent-particle optics (12 atoms, 48 k-points, 24-point k-mesh for the optics, 135 bands, k·p interpolation between the k-points): 2.3 min on 4 vCPUs (Intel Xeon).", "r²SCAN+rVV10 single point with independent-particle optics (12 atoms, 48 k-points, 1 k-point for the optics, 44 empty bands): 62 s on 4 vCPUs (Intel Xeon).", "Together these used 19 vCPU-minutes."]}}